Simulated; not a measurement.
{"material": "V on Ga₂AsSb(110)", "family": "semiconductors under one contact", "design": {"semiconductor": "Ga2AsSb", "face": "(110)", "contact": "V"}, "name": "V on Ga₂AsSb(110)", "semiconductor": "Ga2AsSb", "semiconductor_face": "(110)", "contact": "V", "contact_structure": "bcc", "contact_space_group": "Im-3m", "spin": "none, so any magnetic order is left out", "terminating_element": null, "segregated_element": null, "method": "Periodic cells of alternating semiconductor and contact, each with two interfaces and its own orientation of the contact, which takes the strain. The learned potential PET-MAD chose each cell's endings and arrangement. Our DFT code then relaxed all but the semiconductor's middle in r²SCAN (PAW, 480 eV). A barrier joins r²SCAN's Fermi level to the bulk's HSE06 band edges through the electrostatic potential in that middle, with spin–orbit coupling in the valence edge. It and the interface energy are means of the cell's two interfaces. The interface energy is against the bulk semiconductor and the strained contact, whose strain energy is the learned potential's, at the chemical potentials given, which are in the middle of any range that is left free, and against the pure element for any added atoms. That with no reservoir has each cell at the potentials that favour it least, of those that the two crystals allow with the difference between the two mixed elements held as given. A relaxation has settled once its forces are under 0.12 eV/Å and the next step promises under 0.03 eV, or once they are under 0.35 eV/Å and two steps have gained under 0.03 eV.", "check_against_measurements": {"summary": "The calculated electron barriers were compared with 84 published values, for cleanly laid metals and a few silicides on 16 semiconductors, and their difference between two semiconductors under one contact was 0.42 eV off (root mean square), or 0.38 eV without two partly finished cases. Diamond, SiC, GaN and ZnO were then set aside, as their barriers had been 0.6 to 1.2 eV off in separate checks of changing the contact, and on the other eleven it was 0.30 eV off, against 0.58 eV for predicting none, with barriers that were 0.16 eV too low on average, and nearly 0.4 eV on ZnS, ZnTe and CdTe. The difference between two contacts on one III–V crystal was worse than predicting none, and so was that between two nitrides or other such compounds on Si or Ge. On Ge, counting a later comparison, six of the seven contacts that were calculated under 0.35 eV measure 0.49 to 0.60. The ordered alloys, InAs, GaSb, AlSb, AlP, BP, BAs, BeTe, CdSe, the polar faces of CdS, compound contacts on any of these but Si and Ge, hole barriers, interface energies and the effect of changing the face are unchecked.", "properties": {"electron barrier": {"bar": "missed, with an error in a change of 0.42 eV, against a bar of 0.40 and 1.50 for predicting no change, once two partly finished cases are counted", "least_change_taken_as_resolved": "0.45 eV"}}, "failed": {"a barrier's change between two contacts on one III–V crystal": "an error in a change of 0.22 eV, against a bar of 0.40 and 0.17 for predicting no change", "a barrier's change between two nitrides or other such compounds on Si or Ge": "an error in a change of 0.36 eV, against a bar of 0.40 and 0.26 for predicting no change"}}, "notes": ["arsenic's chemical potential is against its layers as r²SCAN relaxed them, which lie much further apart than in grey arsenic", "every interface is clean and at 0 K; the search lets the outer 3 to 4 Å of each crystal mix, which for a reactive metal can take up most or all of the contact, as that may be only 11 Å thick", "the search is short and can miss the lowest arrangement, and the barriers have no image lowering or band bending", "the k-mesh is shifted to leave out the zone's centre, so states at a band's very edge aren't sampled; a negative barrier means that the Fermi level lies in the band, and its size is rough", "VASP supplied the band edges' small steps from the k-mesh to the true extrema, and the spin–orbit shift", "the two mixed elements' chemical potentials differ as the energies of formation of GaAs and GaSb do, or as nearly as the contact allows", "Ga₂AsSb is an ordered crystal, which stands for the alloy with equal parts", "a parent compound's calculated gap is 0.2 to 0.4 eV too narrow, so this crystal's is probably narrower than the real alloy's"], "caution": "Some of these results are doubtful; see the notes after them.", "electron_barrier_eV": 0.03, "hole_barrier_eV": 0.38, "hse06_band_gap_eV": 0.41, "interface_energy_J_per_m2": 0.57, "interface_energy_with_no_reservoir_J_per_m2": 0.62, "values_are": "means over the cells", "cells_without_a_result": 0, "barrier_standard_error_eV": 0.13, "barrier_standard_error_is": "from the difference between a cell's two interfaces", "chemical_potentials_against_the_elements_eV": {"Ga": -0.2, "As": -0.63, "Sb": -0.2, "V": 0.0}, "cells": [{"contact_face": "(110)", "contact_strains_percent": [-1.0, -1.0], "area_angstrom2": 49.3, "formula": "As14Ga27Sb12V55", "electron_barrier_eV": 0.15, "hole_barrier_eV": 0.27, "interface_energy_J_per_m2": 0.64, "rough_electron_barriers_at_the_semiconductors_upper_and_lower_faces_from_the_field_in_its_middle_eV": [-0.24, 0.53], "k_mesh": [4, 4, 1], "largest_force_eV_per_angstrom": 0.113, "relaxation_settled": true, "thickest_mixed_layer_angstrom": 2.1, "contact_atoms": 55, "contact_atoms_over_3.6_angstrom_from_the_semiconductors": 32, "structure_from_the_learned_potential": {"lattice_angstrom": [[4.176, 5.905, 0.0], [-4.176, 5.905, 0.0], [-2.101, 1.647, 42.033]], "species": ["V", "V", "V", "V", "V", "V", "V", "V", "V", "V", "V", "V", "Ga", "V", "V", "V", "As", "As", "Ga", "Sb", "Ga", "Ga", "Sb", "Ga", "As", "As", "Ga", "Ga", "Ga", "Sb", "Sb", "As", "Ga", "As", "Ga", "Ga", "Sb", "Ga", "Sb", "As", "Ga", "As", "Ga", "Ga", "Sb", "Ga", "Sb", "As", "Ga", "As", "Ga", "Ga", "Sb", "Ga", "Sb", "As", "As", "Ga", "Ga", "Ga", "Ga", "Sb", "Sb", "V", "Ga", "Ga", "As", "As", "V", "V", "V", "V", "V", "Ga", "V", "V", "V", "V", "V", "V", "V", "V", "V", "V", "V", "V", "V", "V", "V", "V", "V", "V", "V", "V", "V", "V", "V", "V", "V", "V", "V", "V", "V", "V", "V", "V", "V", "V"], "cartesian_positions_angstrom": [[2.096, 6.028, -17.631], [0.001, 7.571, -17.622], [0.013, 1.666, -17.622], [2.095, 9.103, -17.616], [-2.081, 6.062, -17.619], [-2.08, 9.042, -17.595], [0.004, 4.601, -17.527], [0.009, 10.507, -17.527], [-2.078, 7.454, -15.612], [0.063, 12.034, -15.502], [-0.047, 6.129, -15.503], [0.097, 3.09, -15.443], [2.097, 7.582, -15.478], [-0.082, 8.998, -15.443], [2.094, 4.7, -15.394], [-2.081, 4.56, -15.334], [0.007, 4.653, -13.534], [0.01, 10.558, -13.532], [-2.078, 8.836, -13.496], [2.094, 7.594, -11.828], [0.156, 5.916, -11.331], [-0.145, 11.822, -11.327], [-2.082, 7.343, -11.375], [2.093, 8.916, -9.55], [0.003, 4.431, -9.357], [0.006, 10.335, -9.356], [-2.084, 9.004, -9.352], [-0.011, 11.718, -7.296], [0.014, 5.812, -7.297], [2.09, 7.413, -7.358], [-2.086, 7.376, -7.293], [0.0, 10.334, -5.22], [2.088, 3.055, -5.22], [0.0, 4.429, -5.22], [-2.088, 3.055, -5.22], [0.0, 11.708, -3.132], [-2.088, 7.381, -3.132], [0.0, 5.803, -3.132], [2.088, 7.381, -3.132], [0.0, 10.334, -1.044], [2.088, 3.055, -1.044], [0.0, 4.429, -1.044], [-2.088, 3.055, -1.044], [0.0, 11.708, 1.044], [-2.088, 7.381, 1.044], [0.0, 5.803, 1.044], [2.088, 7.381, 1.044], [0.0, 10.334, 3.132], [2.088, 3.055, 3.132], [0.0, 4.429, 3.132], [-2.088, 3.055, 3.132], [0.0, 11.708, 5.22], [-2.088, 7.381, 5.22], [0.0, 5.803, 5.22], [2.088, 7.381, 5.22], [-0.035, 10.322, 7.292], [0.034, 4.42, 7.294], [-2.087, 3.172, 7.193], [-2.089, 8.885, 7.385], [0.018, 11.688, 9.355], [-0.014, 5.782, 9.361], [2.09, 7.557, 9.334], [-2.088, 7.496, 9.648], [2.083, 6.265, 11.562], [0.012, 2.067, 11.585], [-0.007, 7.975, 11.589], [0.048, 4.706, 11.675], [-0.059, 10.614, 11.675], [-2.092, 4.886, 13.484], [2.082, 4.753, 13.509], [2.082, 7.727, 13.594], [0.068, 6.299, 13.625], [-0.081, 0.396, 13.625], [-2.093, 7.77, 13.649], [-0.09, 3.352, 13.777], [0.076, 9.258, 13.779], [2.08, 6.274, 15.754], [-0.015, 4.808, 15.753], [-2.094, 3.3, 15.766], [-0.002, 10.713, 15.754], [-2.096, 6.212, 15.765], [-0.022, 7.739, 15.79], [0.004, 1.834, 15.792], [2.082, 3.388, 15.8], [-0.006, 0.357, 17.923], [-0.006, 3.307, 17.934], [-2.097, 4.779, 17.949], [2.079, 4.793, 17.948], [-0.012, 6.263, 17.923], [-2.096, 7.731, 17.936], [2.079, 7.739, 17.953], [-0.012, 9.212, 17.936], [-0.007, 1.824, 20.106], [-0.009, 4.786, 20.109], [-2.096, 6.257, 20.103], [2.08, 6.255, 20.1], [-0.01, 7.734, 20.105], [2.08, 3.304, 20.107], [-2.097, 3.307, 20.104], [-0.008, 10.686, 20.108], [-0.007, 3.306, 22.248], [-0.008, 6.246, 22.277], [-2.087, 7.73, 22.275], [2.072, 7.73, 22.276], [-0.008, 9.212, 22.278], [2.085, 4.784, 22.286], [-2.101, 4.784, 22.286], [-0.008, 0.361, 22.279]]}, "structure_relaxed_in_r2scan": {"lattice_angstrom": [[4.176, 5.905, 0.0], [-4.176, 5.905, 0.0], [-2.096, 1.675, 41.896]], "species": ["V", "V", "V", "V", "V", "V", "V", "V", "V", "V", "V", "V", "Ga", "V", "V", "V", "As", "As", "Ga", "Sb", "Ga", "Ga", "Sb", "Ga", "As", "As", "Ga", "Ga", "Ga", "Sb", "Sb", "As", "Ga", "As", "Ga", "Ga", "Sb", "Ga", "Sb", "As", "Ga", "As", "Ga", "Ga", "Sb", "Ga", "Sb", "As", "Ga", "As", "Ga", "Ga", "Sb", "Ga", "Sb", "As", "As", "Ga", "Ga", "Ga", "Ga", "Sb", "Sb", "V", "Ga", "Ga", "As", "As", "V", "V", "V", "V", "V", "Ga", "V", "V", "V", "V", "V", "V", "V", "V", "V", "V", "V", "V", "V", "V", "V", "V", "V", "V", "V", "V", "V", "V", "V", "V", "V", "V", "V", "V", "V", "V", "V", "V", "V", "V"], "cartesian_positions_angstrom": [[2.091, 6.062, -17.616], [-0.001, 7.569, -17.627], [0.01, 1.664, -17.634], [2.092, 9.107, -17.613], [-2.083, 6.036, -17.644], [-2.084, 9.068, -17.64], [0.008, 4.612, -17.518], [0.001, 10.515, -17.532], [-2.085, 7.514, -15.714], [0.083, 12.081, -15.483], [-0.081, 6.183, -15.468], [0.124, 3.115, -15.494], [2.089, 7.616, -15.452], [-0.113, 9.024, -15.491], [2.091, 4.774, -15.374], [-2.083, 4.57, -15.328], [0.015, 4.634, -13.544], [-0.003, 10.542, -13.546], [-2.079, 8.755, -13.507], [2.094, 7.596, -11.844], [0.146, 5.925, -11.318], [-0.135, 11.825, -11.31], [-2.082, 7.352, -11.342], [2.094, 8.884, -9.542], [-0.01, 4.426, -9.348], [0.019, 10.326, -9.344], [-2.085, 9.014, -9.331], [-0.008, 11.718, -7.293], [0.013, 5.814, -7.294], [2.091, 7.411, -7.343], [-2.086, 7.383, -7.288], [0.0, 10.334, -5.22], [2.088, 3.055, -5.22], [0.0, 4.429, -5.22], [-2.088, 3.055, -5.22], [0.0, 11.708, -3.132], [-2.088, 7.381, -3.132], [0.0, 5.803, -3.132], [2.088, 7.381, -3.132], [0.0, 10.334, -1.044], [2.088, 3.055, -1.044], [0.0, 4.429, -1.044], [-2.088, 3.055, -1.044], [0.0, 11.708, 1.044], [-2.088, 7.381, 1.044], [0.0, 5.803, 1.044], [2.088, 7.381, 1.044], [0.0, 10.334, 3.132], [2.088, 3.055, 3.132], [0.0, 4.429, 3.132], [-2.088, 3.055, 3.132], [0.0, 11.708, 5.22], [-2.088, 7.381, 5.22], [0.0, 5.803, 5.22], [2.088, 7.381, 5.22], [-0.04, 10.296, 7.267], [0.04, 4.394, 7.268], [-2.087, 3.148, 7.203], [-2.089, 8.842, 7.412], [0.028, 11.672, 9.335], [-0.028, 5.77, 9.338], [2.091, 7.572, 9.382], [-2.091, 7.503, 9.721], [2.082, 6.297, 11.594], [0.019, 2.11, 11.64], [-0.026, 8.008, 11.64], [0.009, 4.755, 11.675], [-0.027, 10.657, 11.671], [-2.1, 4.919, 13.486], [2.082, 4.782, 13.484], [2.076, 7.797, 13.61], [0.074, 6.328, 13.645], [-0.094, 0.424, 13.637], [-2.099, 7.788, 13.69], [-0.076, 3.406, 13.827], [0.059, 9.308, 13.819], [2.08, 6.317, 15.734], [-0.009, 4.831, 15.769], [-2.098, 3.327, 15.749], [-0.0, 10.738, 15.759], [-2.092, 6.231, 15.782], [-0.021, 7.77, 15.772], [0.005, 1.859, 15.784], [2.079, 3.431, 15.82], [0.004, 0.385, 17.878], [0.005, 3.323, 17.884], [-2.098, 4.778, 17.934], [2.087, 4.831, 17.914], [-0.017, 6.272, 17.874], [-2.096, 7.738, 17.918], [2.079, 7.755, 17.912], [-0.018, 9.216, 17.876], [-0.001, 1.845, 20.046], [-0.007, 4.784, 20.038], [-2.093, 6.267, 20.041], [2.084, 6.267, 20.007], [-0.013, 7.747, 20.039], [2.094, 3.312, 20.05], [-2.106, 3.31, 20.014], [-0.007, 10.694, 20.038], [0.001, 3.322, 22.13], [-0.008, 6.239, 22.168], [-2.078, 7.743, 22.187], [2.065, 7.742, 22.166], [-0.005, 9.229, 22.204], [2.101, 4.81, 22.168], [-2.108, 4.794, 22.17], [-0.004, 0.397, 22.175]]}}, {"contact_face": "(110)", "contact_strains_percent": [-1.0, -1.0], "area_angstrom2": 74.0, "formula": "As20Ga38Sb18V81", "electron_barrier_eV": -0.01, "hole_barrier_eV": 0.42, "interface_energy_J_per_m2": 0.6, "rough_electron_barriers_at_the_semiconductors_upper_and_lower_faces_from_the_field_in_its_middle_eV": [0.11, -0.13], "depth_of_the_deepest_atom_whose_bonding_differs_from_the_bulks_angstrom": 4.1, "k_mesh": [4, 4, 1], "largest_force_eV_per_angstrom": 0.053, "relaxation_settled": true, "thickest_mixed_layer_angstrom": 0.4, "contact_atoms": 81, "contact_atoms_over_3.6_angstrom_from_the_semiconductors": 48, "structure_from_the_learned_potential": {"lattice_angstrom": [[4.176, 5.905, 0.0], [-8.351, 5.905, 0.0], [1.417, 0.267, 40.445]], "species": ["V", "V", "V", "V", "V", "V", "V", "V", "V", "V", "V", "V", "Ga", "V", "V", "V", "V", "V", "V", "V", "V", "V", "V", "V", "As", "As", "As", "Ga", "Ga", "Ga", "Ga", "Sb", "Ga", "Ga", "Sb", "Sb", "As", "As", "As", "Ga", "Ga", "Ga", "Ga", "Ga", "Ga", "Sb", "Sb", "Sb", "As", "Ga", "As", "Ga", "As", "Ga", "Ga", "Sb", "Ga", "Sb", "Ga", "Sb", "As", "Ga", "As", "Ga", "As", "Ga", "Ga", "Sb", "Ga", "Sb", "Ga", "Sb", "As", "Ga", "As", "Ga", "As", "Ga", "Ga", "Sb", "Ga", "Sb", "Ga", "Sb", "As", "Ga", "As", "As", "Ga", "Ga", "Sb", "Ga", "Sb", "Sb", "Ga", "Ga", "Ga", "V", "V", "V", "V", "V", "V", "V", "V", "V", "V", "As", "As", "V", "V", "V", "V", "V", "V", "V", "V", "V", "V", "V", "V", "V", "V", "V", "V", "V", "V", "V", "V", "V", "V", "V", "V", "V", "V", "V", "V", "V", "V", "V", "V", "V", "V", "V", "V", "V", "V", "V", "V", "V", "V", "V", "V", "V", "V", "V", "V"], "cartesian_positions_angstrom": [[-0.474, 2.111, -17.939], [0.771, 6.956, -17.896], [-1.928, 5.988, -17.851], [-4.039, 7.44, -17.85], [2.919, 5.501, -17.821], [-2.642, 3.543, -17.843], [-6.121, 8.95, -17.816], [-3.338, 9.939, -17.827], [-6.811, 6.488, -17.815], [-4.734, 5.002, -17.785], [-1.249, 8.462, -17.807], [0.162, 4.544, -17.791], [2.257, 7.488, -15.906], [-4.749, 9.327, -15.767], [-2.662, 7.899, -15.87], [-3.24, 5.52, -15.716], [-3.97, 11.946, -15.778], [-1.279, 4.114, -15.694], [0.768, 2.619, -15.709], [-5.49, 6.893, -15.645], [1.699, 4.953, -15.58], [0.136, 9.062, -15.674], [-0.405, 6.482, -15.637], [-2.076, 10.401, -15.545], [-4.639, 5.071, -13.769], [0.081, 4.585, -13.705], [-4.164, 10.601, -13.72], [-1.247, 8.308, -13.77], [-2.506, 2.758, -13.72], [-6.048, 8.757, -13.675], [-4.146, 11.737, -11.49], [2.073, 7.351, -11.497], [-4.213, 5.868, -11.431], [0.008, 5.71, -11.415], [-2.039, 7.357, -11.504], [-6.269, 7.479, -11.427], [-4.16, 4.431, -9.409], [-4.159, 10.353, -9.409], [-0.006, 4.397, -9.339], [-2.091, 3.033, -9.403], [-2.072, 8.973, -9.422], [-6.254, 9.005, -9.324], [-4.164, 5.801, -7.3], [-4.17, 11.715, -7.3], [-0.013, 5.813, -7.284], [-2.091, 7.395, -7.328], [2.083, 7.372, -7.312], [-6.25, 7.371, -7.296], [-4.176, 4.429, -5.22], [-2.088, 8.96, -5.22], [-4.176, 10.334, -5.22], [2.088, 3.055, -5.22], [0.0, 4.429, -5.22], [-2.088, 3.055, -5.22], [-4.176, 5.803, -3.132], [-2.088, 7.381, -3.132], [-4.176, 11.708, -3.132], [-6.264, 7.381, -3.132], [0.0, 5.803, -3.132], [2.088, 7.381, -3.132], [-4.176, 4.429, -1.044], [-2.088, 8.96, -1.044], [-4.176, 10.334, -1.044], [2.088, 3.055, -1.044], [0.0, 4.429, -1.044], [-2.088, 3.055, -1.044], [-4.176, 5.803, 1.044], [-2.088, 7.381, 1.044], [-4.176, 11.708, 1.044], [-6.264, 7.381, 1.044], [0.0, 5.803, 1.044], [2.088, 7.381, 1.044], [-4.176, 4.429, 3.132], [-2.088, 8.96, 3.132], [-4.176, 10.334, 3.132], [2.088, 3.055, 3.132], [0.0, 4.429, 3.132], [-2.088, 3.055, 3.132], [-4.176, 5.803, 5.22], [-2.088, 7.381, 5.22], [-4.176, 11.708, 5.22], [-6.264, 7.381, 5.22], [0.0, 5.803, 5.22], [2.088, 7.381, 5.22], [0.005, 4.449, 7.251], [-2.086, 3.139, 7.144], [-4.184, 10.342, 7.278], [-4.194, 4.364, 7.308], [-6.27, 8.917, 7.402], [-2.156, 8.838, 7.418], [-5.334, 7.063, 9.355], [-3.513, 11.145, 9.515], [-0.414, 6.1, 9.501], [-1.958, 1.912, 9.478], [-3.209, 4.803, 9.582], [-2.596, 8.024, 9.691], [0.783, 2.649, 9.756], [-6.822, 6.311, 11.677], [-1.984, 5.751, 11.687], [0.922, 6.765, 11.739], [-4.008, 7.272, 11.746], [-2.66, 3.301, 11.739], [-3.221, 9.667, 11.786], [0.162, 4.315, 11.767], [-6.03, 8.686, 11.77], [-0.535, 1.848, 11.761], [-1.123, 8.146, 11.842], [2.984, 5.238, 12.009], [-4.776, 4.756, 12.037], [-5.395, 6.752, 13.903], [0.872, 2.317, 13.885], [-0.522, 6.252, 13.898], [-4.718, 9.201, 13.904], [-1.232, 3.792, 13.882], [-2.616, 7.723, 13.905], [2.251, 7.235, 13.91], [0.167, 8.722, 13.933], [-3.249, 5.307, 13.974], [-3.949, 11.701, 14.005], [1.501, 4.756, 14.003], [-1.992, 10.172, 14.033], [0.147, 4.284, 16.098], [-0.537, 1.826, 16.083], [2.948, 5.28, 16.108], [-1.906, 5.775, 16.108], [-2.626, 3.309, 16.076], [0.874, 6.749, 16.098], [-4.008, 7.232, 16.088], [-4.707, 4.782, 16.114], [-1.22, 8.219, 16.099], [-6.1, 8.724, 16.09], [-6.776, 6.273, 16.124], [-3.339, 9.692, 16.123], [-1.225, 3.797, 18.258], [2.254, 7.25, 18.27], [1.562, 4.786, 18.26], [-3.316, 5.27, 18.271], [0.166, 8.721, 18.27], [-0.531, 6.26, 18.271], [-5.4, 6.75, 18.273], [-1.919, 10.197, 18.283], [-2.619, 7.733, 18.278], [0.86, 2.321, 18.268], [-4.014, 11.675, 18.278], [-4.705, 9.212, 18.279], [-2.624, 3.314, 20.453], [0.851, 6.746, 20.426], [0.165, 4.292, 20.434], [-4.703, 4.783, 20.449], [-1.221, 8.23, 20.437], [-1.933, 5.763, 20.434], [-6.795, 6.261, 20.447], [-3.301, 9.701, 20.445], [-4.005, 7.231, 20.458], [-0.534, 1.836, 20.428], [2.959, 5.287, 20.454], [-6.073, 8.738, 20.422]]}, "structure_relaxed_in_r2scan": {"lattice_angstrom": [[4.176, 5.905, 0.0], [-8.351, 5.905, 0.0], [1.399, 0.283, 40.272]], "species": ["V", "V", "V", "V", "V", "V", "V", "V", "V", "V", "V", "V", "Ga", "V", "V", "V", "V", "V", "V", "V", "V", "V", "V", "V", "As", "As", "As", "Ga", "Ga", "Ga", "Ga", "Sb", "Ga", "Ga", "Sb", "Sb", "As", "As", "As", "Ga", "Ga", "Ga", "Ga", "Ga", "Ga", "Sb", "Sb", "Sb", "As", "Ga", "As", "Ga", "As", "Ga", "Ga", "Sb", "Ga", "Sb", "Ga", "Sb", "As", "Ga", "As", "Ga", "As", "Ga", "Ga", "Sb", "Ga", "Sb", "Ga", "Sb", "As", "Ga", "As", "Ga", "As", "Ga", "Ga", "Sb", "Ga", "Sb", "Ga", "Sb", "As", "Ga", "As", "As", "Ga", "Ga", "Sb", "Ga", "Sb", "Sb", "Ga", "Ga", "Ga", "V", "V", "V", "V", "V", "V", "V", "V", "V", "V", "As", "As", "V", "V", "V", "V", "V", "V", "V", "V", "V", "V", "V", "V", "V", "V", "V", "V", "V", "V", "V", "V", "V", "V", "V", "V", "V", "V", "V", "V", "V", "V", "V", "V", "V", "V", "V", "V", "V", "V", "V", "V", "V", "V", "V", "V", "V", "V", "V", "V"], "cartesian_positions_angstrom": [[-0.495, 2.091, -17.94], [0.782, 6.928, -17.875], [-1.907, 5.979, -17.818], [-4.057, 7.421, -17.831], [2.948, 5.472, -17.798], [-2.637, 3.518, -17.826], [-6.114, 8.936, -17.806], [-3.334, 9.918, -17.813], [-6.789, 6.481, -17.811], [-4.708, 4.972, -17.804], [-1.257, 8.455, -17.798], [0.185, 4.541, -17.806], [2.244, 7.468, -15.885], [-4.693, 9.244, -15.746], [-2.625, 7.878, -15.886], [-3.212, 5.518, -15.678], [-3.944, 12.014, -15.782], [-1.306, 4.112, -15.704], [0.777, 2.625, -15.695], [-5.526, 6.87, -15.623], [1.725, 4.922, -15.554], [0.149, 9.08, -15.656], [-0.407, 6.481, -15.611], [-2.126, 10.378, -15.559], [-4.71, 5.032, -13.766], [0.071, 4.605, -13.709], [-4.278, 10.68, -13.752], [-1.234, 8.315, -13.74], [-2.458, 2.766, -13.716], [-6.016, 8.735, -13.651], [-4.175, 11.748, -11.492], [2.061, 7.379, -11.495], [-4.223, 5.854, -11.456], [0.012, 5.716, -11.422], [-2.053, 7.345, -11.499], [-6.28, 7.464, -11.421], [-4.17, 4.436, -9.402], [-4.153, 10.357, -9.406], [-0.004, 4.404, -9.335], [-2.097, 3.047, -9.402], [-2.072, 8.964, -9.424], [-6.25, 9.012, -9.334], [-4.164, 5.8, -7.304], [-4.166, 11.713, -7.306], [-0.007, 5.811, -7.286], [-2.086, 7.397, -7.323], [2.088, 7.381, -7.314], [-6.246, 7.381, -7.3], [-4.176, 4.429, -5.22], [-2.088, 8.96, -5.22], [-4.176, 10.334, -5.22], [2.088, 3.055, -5.22], [0.0, 4.429, -5.22], [-2.088, 3.055, -5.22], [-4.176, 5.803, -3.132], [-2.088, 7.381, -3.132], [-4.176, 11.708, -3.132], [-6.264, 7.381, -3.132], [0.0, 5.803, -3.132], [2.088, 7.381, -3.132], [-4.176, 4.429, -1.044], [-2.088, 8.96, -1.044], [-4.176, 10.334, -1.044], [2.088, 3.055, -1.044], [0.0, 4.429, -1.044], [-2.088, 3.055, -1.044], [-4.176, 5.803, 1.044], [-2.088, 7.381, 1.044], [-4.176, 11.708, 1.044], [-6.264, 7.381, 1.044], [0.0, 5.803, 1.044], [2.088, 7.381, 1.044], [-4.176, 4.429, 3.132], [-2.088, 8.96, 3.132], [-4.176, 10.334, 3.132], [2.088, 3.055, 3.132], [0.0, 4.429, 3.132], [-2.088, 3.055, 3.132], [-4.176, 5.803, 5.22], [-2.088, 7.381, 5.22], [-4.176, 11.708, 5.22], [-6.264, 7.381, 5.22], [0.0, 5.803, 5.22], [2.088, 7.381, 5.22], [0.01, 4.434, 7.23], [-2.099, 3.134, 7.172], [-4.18, 10.349, 7.289], [-4.181, 4.404, 7.342], [-6.253, 8.918, 7.423], [-2.138, 8.835, 7.444], [-5.376, 7.022, 9.336], [-3.517, 11.162, 9.527], [-0.338, 6.057, 9.506], [-2.031, 1.987, 9.558], [-3.189, 4.901, 9.652], [-2.56, 7.953, 9.686], [0.737, 2.616, 9.756], [-6.811, 6.277, 11.676], [-1.888, 5.814, 11.701], [0.945, 6.77, 11.806], [-4.009, 7.245, 11.724], [-2.62, 3.407, 11.83], [-3.209, 9.605, 11.766], [0.176, 4.298, 11.735], [-6.046, 8.643, 11.784], [-0.534, 1.788, 11.782], [-1.076, 8.184, 11.822], [2.983, 5.183, 12.008], [-4.788, 4.755, 12.056], [-5.405, 6.725, 13.876], [0.878, 2.286, 13.874], [-0.526, 6.275, 13.915], [-4.703, 9.187, 13.888], [-1.202, 3.801, 13.864], [-2.628, 7.725, 13.907], [2.25, 7.238, 13.904], [0.182, 8.733, 13.945], [-3.253, 5.316, 13.998], [-3.964, 11.687, 14.023], [1.493, 4.741, 14.022], [-2.009, 10.146, 14.043], [0.138, 4.293, 16.052], [-0.544, 1.82, 16.024], [2.943, 5.271, 16.086], [-1.911, 5.778, 16.073], [-2.639, 3.318, 16.025], [0.88, 6.736, 16.049], [-4.015, 7.226, 16.036], [-4.708, 4.777, 16.119], [-1.218, 8.22, 16.061], [-6.114, 8.719, 16.038], [-6.785, 6.253, 16.088], [-3.354, 9.696, 16.084], [-1.217, 3.789, 18.163], [2.254, 7.258, 18.203], [1.557, 4.783, 18.188], [-3.32, 5.265, 18.206], [0.161, 8.714, 18.196], [-0.545, 6.263, 18.188], [-5.414, 6.746, 18.175], [-1.928, 10.198, 18.206], [-2.626, 7.736, 18.191], [0.858, 2.321, 18.174], [-4.028, 11.68, 18.21], [-4.713, 9.204, 18.199], [-2.642, 3.316, 20.341], [0.84, 6.743, 20.301], [0.148, 4.291, 20.334], [-4.716, 4.782, 20.321], [-1.23, 8.22, 20.299], [-1.942, 5.771, 20.313], [-6.795, 6.262, 20.356], [-3.304, 9.689, 20.337], [-4.01, 7.223, 20.339], [-0.545, 1.835, 20.304], [2.956, 5.279, 20.33], [-6.077, 8.735, 20.291]]}}, {"contact_face": "(100)", "contact_strains_percent": [-1.0, -6.7], "area_angstrom2": 49.3, "formula": "As15Ga23Sb12V50", "electron_barrier_eV": -0.05, "hole_barrier_eV": 0.46, "interface_energy_J_per_m2": 0.46, "k_mesh": [4, 4, 1], "largest_force_eV_per_angstrom": 0.085, "relaxation_settled": true, "thickest_mixed_layer_angstrom": 0.3, "contact_atoms": 50, "contact_atoms_over_3.6_angstrom_from_the_semiconductors": 27, "structure_from_the_learned_potential": {"lattice_angstrom": [[0.0, 5.905, 0.0], [-8.351, 0.0, 0.0], [2.904, 2.563, 38.548]], "species": ["V", "V", "V", "V", "V", "V", "V", "V", "V", "V", "V", "V", "As", "V", "V", "V", "V", "V", "As", "Sb", "Sb", "Ga", "Ga", "As", "As", "Ga", "Ga", "Ga", "Ga", "Sb", "Sb", "As", "Ga", "As", "Ga", "Ga", "Sb", "Ga", "Sb", "As", "Ga", "As", "Ga", "Ga", "Sb", "Ga", "Sb", "As", "Ga", "As", "Ga", "Ga", "Sb", "Ga", "Sb", "As", "As", "Ga", "Ga", "Ga", "Ga", "Sb", "Sb", "As", "Ga", "V", "V", "V", "As", "As", "V", "V", "V", "V", "V", "V", "V", "V", "V", "V", "V", "V", "V", "V", "V", "V", "V", "V", "V", "V", "V", "V", "V", "V", "V", "V", "V", "V", "V", "V"], "cartesian_positions_angstrom": [[-4.357, 6.024, -17.225], [-4.319, 3.094, -17.238], [-7.168, 5.998, -17.163], [-1.542, 5.972, -17.151], [-7.126, 3.066, -17.146], [-1.544, 3.023, -17.123], [-5.742, 1.591, -15.758], [-2.975, 1.519, -15.692], [-2.984, 4.567, -15.606], [-5.71, 4.603, -15.592], [-0.173, 4.497, -15.563], [-0.18, 1.554, -15.553], [-4.337, 3.08, -14.202], [-7.102, 6.075, -14.097], [-1.748, 5.961, -14.086], [-6.846, 2.912, -14.049], [-1.789, 2.843, -14.05], [-4.598, 0.472, -13.889], [-0.179, 4.305, -12.963], [-6.257, 1.559, -11.701], [-2.144, 1.616, -11.617], [-4.091, 5.69, -11.486], [-0.037, 6.02, -11.167], [-4.175, 4.457, -9.375], [-8.342, 4.429, -9.312], [-6.241, 3.068, -9.462], [-2.095, 3.094, -9.406], [-4.177, 5.826, -7.278], [-8.344, 5.812, -7.261], [-6.263, 1.492, -7.348], [-2.082, 1.482, -7.33], [-4.176, 4.429, -5.22], [-6.264, 3.055, -5.22], [-8.351, 4.429, -5.22], [-2.088, 3.055, -5.22], [-4.176, 5.803, -3.132], [-6.264, 1.476, -3.132], [-8.351, 5.803, -3.132], [-2.088, 1.476, -3.132], [-4.176, 4.429, -1.044], [-6.264, 3.055, -1.044], [-8.351, 4.429, -1.044], [-2.088, 3.055, -1.044], [-4.176, 5.803, 1.044], [-6.264, 1.476, 1.044], [-8.351, 5.803, 1.044], [-2.088, 1.476, 1.044], [-4.176, 4.429, 3.132], [-6.264, 3.055, 3.132], [-8.351, 4.429, 3.132], [-2.088, 3.055, 3.132], [-4.176, 5.803, 5.22], [-6.264, 1.476, 5.22], [-8.351, 5.803, 5.22], [-2.088, 1.476, 5.22], [-8.342, 4.379, 7.198], [-4.182, 4.441, 7.358], [-2.103, 3.07, 7.308], [-6.241, 3.03, 7.339], [-8.348, 5.958, 9.036], [-4.211, 5.905, 9.379], [-2.094, 1.544, 9.495], [-6.291, 1.571, 9.578], [-8.236, 4.189, 10.802], [-1.419, 2.551, 11.968], [-1.544, 5.672, 11.979], [-6.802, 5.746, 12.041], [-6.812, 2.651, 12.048], [-4.18, 5.573, 12.085], [-4.269, 2.67, 12.241], [-0.039, 4.18, 13.48], [-8.344, 1.149, 13.505], [-2.791, 4.141, 13.585], [-2.821, 1.16, 13.632], [-5.596, 4.181, 13.631], [-5.566, 1.158, 13.659], [-1.41, 5.607, 15.084], [-7.019, 2.668, 15.1], [-1.398, 2.652, 15.127], [-6.997, 5.615, 15.114], [-4.197, 2.668, 15.158], [-4.196, 5.602, 15.213], [-2.81, 4.131, 16.692], [-0.037, 4.134, 16.67], [-5.61, 4.13, 16.705], [-2.81, 1.182, 16.692], [-0.028, 1.177, 16.67], [-5.604, 1.184, 16.712], [-4.216, 2.657, 18.26], [-1.425, 2.66, 18.227], [-7.002, 2.651, 18.254], [-4.214, 5.612, 18.266], [-1.421, 5.619, 18.237], [-6.994, 5.604, 18.26], [-5.611, 1.167, 19.833], [-2.827, 1.198, 19.799], [-0.033, 1.182, 19.807], [-5.612, 4.128, 19.822], [-2.829, 4.152, 19.782], [-0.035, 4.135, 19.79]]}, "structure_relaxed_in_r2scan": {"lattice_angstrom": [[0.0, 5.905, 0.0], [-8.351, 0.0, 0.0], [2.93, 2.512, 38.632]], "species": ["V", "V", "V", "V", "V", "V", "V", "V", "V", "V", "V", "V", "As", "V", "V", "V", "V", "V", "As", "Sb", "Sb", "Ga", "Ga", "As", "As", "Ga", "Ga", "Ga", "Ga", "Sb", "Sb", "As", "Ga", "As", "Ga", "Ga", "Sb", "Ga", "Sb", "As", "Ga", "As", "Ga", "Ga", "Sb", "Ga", "Sb", "As", "Ga", "As", "Ga", "Ga", "Sb", "Ga", "Sb", "As", "As", "Ga", "Ga", "Ga", "Ga", "Sb", "Sb", "As", "Ga", "V", "V", "V", "As", "As", "V", "V", "V", "V", "V", "V", "V", "V", "V", "V", "V", "V", "V", "V", "V", "V", "V", "V", "V", "V", "V", "V", "V", "V", "V", "V", "V", "V", "V", "V"], "cartesian_positions_angstrom": [[-4.356, 6.048, -17.273], [-4.324, 3.152, -17.248], [-7.175, 6.038, -17.189], [-1.552, 6.001, -17.198], [-7.136, 3.112, -17.147], [-1.539, 3.045, -17.138], [-5.736, 1.622, -15.78], [-3.019, 1.548, -15.737], [-2.997, 4.588, -15.624], [-5.727, 4.642, -15.611], [-0.187, 4.529, -15.609], [-0.193, 1.591, -15.595], [-4.352, 3.105, -14.151], [-7.077, 6.138, -14.168], [-1.783, 6.02, -14.2], [-6.858, 2.946, -14.043], [-1.824, 2.869, -14.065], [-4.559, 0.455, -13.874], [-0.201, 4.378, -12.998], [-6.261, 1.545, -11.702], [-2.144, 1.6, -11.608], [-4.077, 5.64, -11.493], [-0.041, 6.01, -11.143], [-4.17, 4.447, -9.36], [-8.336, 4.403, -9.296], [-6.225, 3.049, -9.474], [-2.102, 3.073, -9.411], [-4.179, 5.82, -7.279], [-8.336, 5.808, -7.264], [-6.258, 1.49, -7.347], [-2.082, 1.471, -7.331], [-4.176, 4.429, -5.22], [-6.264, 3.055, -5.22], [-8.351, 4.429, -5.22], [-2.088, 3.055, -5.22], [-4.176, 5.803, -3.132], [-6.264, 1.476, -3.132], [-8.351, 5.803, -3.132], [-2.088, 1.476, -3.132], [-4.176, 4.429, -1.044], [-6.264, 3.055, -1.044], [-8.351, 4.429, -1.044], [-2.088, 3.055, -1.044], [-4.176, 5.803, 1.044], [-6.264, 1.476, 1.044], [-8.351, 5.803, 1.044], [-2.088, 1.476, 1.044], [-4.176, 4.429, 3.132], [-6.264, 3.055, 3.132], [-8.351, 4.429, 3.132], [-2.088, 3.055, 3.132], [-4.176, 5.803, 5.22], [-6.264, 1.476, 5.22], [-8.351, 5.803, 5.22], [-2.088, 1.476, 5.22], [-8.348, 4.346, 7.161], [-4.183, 4.454, 7.362], [-2.122, 3.07, 7.302], [-6.226, 3.02, 7.353], [-8.397, 5.924, 8.992], [-4.228, 5.89, 9.433], [-2.11, 1.538, 9.449], [-6.338, 1.525, 9.543], [-8.169, 4.239, 10.817], [-1.414, 2.569, 11.878], [-1.526, 5.671, 12.045], [-6.792, 5.786, 12.165], [-6.788, 2.622, 12.044], [-4.156, 5.609, 12.092], [-4.26, 2.714, 12.225], [-0.042, 4.214, 13.472], [-8.355, 1.193, 13.538], [-2.785, 4.17, 13.623], [-2.819, 1.203, 13.662], [-5.583, 4.202, 13.674], [-5.531, 1.196, 13.692], [-1.402, 5.626, 15.112], [-7.044, 2.691, 15.113], [-1.4, 2.691, 15.168], [-7.004, 5.634, 15.157], [-4.206, 2.688, 15.192], [-4.198, 5.61, 15.285], [-2.809, 4.152, 16.731], [-0.046, 4.153, 16.694], [-5.625, 4.13, 16.738], [-2.813, 1.192, 16.716], [-0.037, 1.197, 16.688], [-5.614, 1.196, 16.748], [-4.233, 2.662, 18.323], [-1.44, 2.675, 18.245], [-6.994, 2.651, 18.292], [-4.203, 5.619, 18.324], [-1.415, 5.629, 18.273], [-6.996, 5.593, 18.296], [-5.602, 1.147, 19.917], [-2.814, 1.208, 19.856], [-0.008, 1.173, 19.838], [-5.594, 4.114, 19.894], [-2.822, 4.158, 19.866], [-0.016, 4.124, 19.851]]}}], "notes_on_the_results": {"notes": ["in cell 3 the two interfaces together are rich in the semiconductor's anions, as the search could choose among a face's endings and add atoms; a real contact with fewer to draw on could have another barrier", "at electron barriers under 0.19 eV the Fermi level is inside r²SCAN's own conduction band, whose electrons may hold the barrier up", "at hole barriers under −0.03 eV the Fermi level is inside r²SCAN's own valence band, whose holes may hold the barrier up", "in 1 of its 3 cells the two crystals have mixed, so the interface isn't abrupt: the barrier there is that of the mixed layer found, and not of the contact's own crystal and face, and the interface energy includes the heat of that reaction, as far as this thin cell and short search let it go", "the search could add or remove atoms at the chemical potentials given, as if from a reservoir, and the interface energy includes what that gained; had the two crystals been their only source, with pure elements left over or the alloy's proportions shifted, the same cells would give 0.62 J/m², or less if those elements reacted in turn"]}, "run_times": ["structure search with the learned potential PET-MAD, 4 runs (100 to 157 atoms): 463 to 603 s each on 16 vCPUs (AMD EPYC, Intel Xeon).", "r²SCAN relaxation in our DFT code, 3 runs (100 to 157 atoms): 143 to 421 s each on 16 vCPUs (Intel Xeon).", "r²SCAN single point in our DFT code (108 atoms): 1,114 s on 16 vCPUs (Intel Xeon).", "r²SCAN single point in our DFT code (157 atoms): 318 s on 60 vCPUs (Intel Xeon).", "r²SCAN single point in our DFT code (100 atoms): 199 s on 16 vCPUs (Intel Xeon)."]}